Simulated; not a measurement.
{"formula": "KCuTe", "space_group": "P6_3/mmc", "property": "lattice thermal conductivity", "of": {"temperature_K": 300}, "method": {"name": "the phonons' Boltzmann equation with three-phonon, four-phonon and isotope scattering, and wave-like tunnelling between branches, on forces from r²SCAN+rVV10", "program": "The DFT code, phono3py 4.13 and FourPhonon 1.3, with our own scripts for the force constants", "known_error": "In our test of r²SCAN near 300 K on 44 crystals that are bonded in three dimensions, it lay typically 13% above single crystals' measured values and 50% above polycrystals', and one in ten was off by a factor of 2."}, "notes": ["The conductivity is a mean over directions, for the perfect lattice as it is at 0 K, whether or not that survives to this temperature.", "The force constants were fitted to the forces in 92 randomly displaced supercells, with Born charges found by perturbation theory with r²SCAN.", "The strongest bonds set the cubic forces' share, which says little of a loosely held atom.", "The carriers' medians are weighted by the heat that each mode carries, and that of the free path needn't be the product of the other two. These medians follow whichever modes still carry the heat, so more scattering can raise them.", "The carriers' speed along a direction is only its part that way, and the figures that name no direction are of the mean.", "Branches are counted from the lowest at each wavevector.", "The phonons' mesh has 2,023 wavevectors, and a listed mode's share of the heat is that of all its equivalent wavevectors together. The modes nearest Γ also stand for the longer waves that the mesh misses, so their shares, and those of the lowest frequencies, depend on the mesh.", "Tunnelling between branches is in the conductivity, and is left out of the shares of the heat and of the medians.", "The grains' walls are taken to scatter every phonon. The values by axis within one grain include tunnelling.", "Wavevectors q are in the reciprocal axes of the conventional cell.", "The values leave out spin–orbit coupling.", "The remaining notes are on the crystal's structure and ground state.", "r²SCAN+rVV10 puts Cu's and Ag's filled d levels too high, so such a compound's gap is typically 0.6 to 1.1 eV too narrow, and can close.", "With spin–orbit coupling a gap in r²SCAN+rVV10 is usually too narrow, so it needn't be nearer the real one than the gap without."], "caution": "Some of these results are doubtful; see the notes after them.", "values": {"conductivity_W_per_m_K": 3.1, "conductivity_by_axis_W_per_m_K": {"a": 4.0, "b": 4.0, "c": 1.3}, "isotopically_pure_conductivity_W_per_m_K": 3.1, "conductivity_in_100_nm_grains_W_per_m_K": 2.1, "conductivity_by_axis_within_one_100_nm_grain_W_per_m_K": {"a": 2.8, "b": 2.8, "c": 0.83}, "frequency_below_which_heat_is_carried_in_100_nm_grains_cm-1": {"50%": 60, "90%": 111}, "percent_of_heat_by_the_lowest_three_branches_in_100_nm_grains": 47, "lattice_thermal_diffusivity_mm2_per_s": 2.1, "isochoric_heat_capacity_MJ_per_m3_K": 1.44, "heat_carriers": {"median_free_path_nm": 24, "median_speed_km_per_s": 2.2, "median_lifetime_ps": 9.9, "percent_of_heat_capacity_that_carries_half_the_heat": 1.6}, "heat_carriers_along_the_best_direction": {"median_speed_km_per_s": 1.8, "median_lifetime_ps": 9.5, "percent_of_heat_capacity_that_carries_half_the_heat": 1.1}, "heat_carriers_along_the_worst_direction": {"median_speed_km_per_s": 1.5, "median_lifetime_ps": 13, "percent_of_heat_capacity_that_carries_half_the_heat": 0.38}, "frequency_below_which_heat_is_carried_cm-1": {"50%": 49, "90%": 101}, "percent_of_heat_by_frequency_cm-1": {"0 to 20": 12, "20 to 40": 25, "40 to 60": 25, "60 to 80": 22, "80 to 100": 6, "100 to 120": 5, "over 120": 5}, "percent_of_heat_by_branch": {"1": 9, "2": 21, "3": 29, "4": 8, "5": 16, "6": 6, "7 to 18": 12}, "modes_that_carry_the_most_heat": [{"branch": 3, "at": "q = (1/17, 0, 0)", "equivalent_wavevectors": 6, "frequency_cm-1": 23, "speed_km_per_s": 4.5, "lifetime_ps": 84, "percent_of_heat": 7.3}, {"branch": 2, "at": "q = (1/17, 0, 0)", "equivalent_wavevectors": 6, "frequency_cm-1": 13, "speed_km_per_s": 2.5, "lifetime_ps": 200, "percent_of_heat": 5.2}, {"branch": 3, "at": "q = (1/17, 0, 1/7)", "equivalent_wavevectors": 12, "frequency_cm-1": 26, "speed_km_per_s": 4.0, "lifetime_ps": 22, "percent_of_heat": 2.8}, {"branch": 3, "at": "q = (0, 0, 1/7)", "equivalent_wavevectors": 2, "frequency_cm-1": 14, "speed_km_per_s": 2.8, "lifetime_ps": 190, "percent_of_heat": 2.3}, {"branch": 5, "at": "q = (2/17, 1/17, 1/7)", "equivalent_wavevectors": 24, "frequency_cm-1": 60, "speed_km_per_s": 3.8, "lifetime_ps": 13, "percent_of_heat": 2.0}, {"branch": 3, "at": "q = (1/17, 1/17, 0)", "equivalent_wavevectors": 6, "frequency_cm-1": 39, "speed_km_per_s": 4.1, "lifetime_ps": 36, "percent_of_heat": 1.9}, {"branch": 3, "at": "q = (1/17, 1/17, 1/7)", "equivalent_wavevectors": 12, "frequency_cm-1": 41, "speed_km_per_s": 3.9, "lifetime_ps": 21, "percent_of_heat": 1.9}, {"branch": 1, "at": "q = (1/17, 0, 1/7)", "equivalent_wavevectors": 12, "frequency_cm-1": 15, "speed_km_per_s": 2.1, "lifetime_ps": 55, "percent_of_heat": 1.8}], "heat_capacity_weighted_anharmonic_linewidth_percent_of_frequency": 2.0, "cubic_forces_at_classical_thermal_displacements_percent_of_harmonic": 26, "four_phonon_percent_of_heat_carrying_phonons_scattering": 13, "tunnelling_percent_of_conductivity": 2}, "structure": {"cell": {"a": 4.424, "c": 9.887}, "sites": [["K", "2a", 0, 0, 0], ["Cu", "2c", "1/3", "2/3", 0.25], ["Te", "2d", "1/3", "2/3", 0.75]], "relaxed_in": "r²SCAN+rVV10", "starting_structure": "a measured one from the Crystallography Open Database"}, "ground_state": {"method": "r²SCAN+rVV10", "program": "dft", "energy_above_hull_meV_per_atom": 2, "magnetic_order": "none"}, "notes_on_the_results": {"notes": ["The conductivity would be 17% higher without four-phonon scattering, and 2% lower in the relaxation-time approximation.", "Our own correction for the longest sound waves, which phono3py's mesh samples poorly, gives 9% of the conductivity.", "By the fitted force constants, the lowest optical mode at Γ is 45 cm⁻¹, moving the atoms mostly perpendicular to c, with 65% of its kinetic energy on Te and 35% on Cu; and the lowest mode of the waves that double the cell, at A, is 30 cm⁻¹, moving the atoms mostly perpendicular to c, with 59% of its kinetic energy on Te, 30% on Cu and 11% on K. Under 40 cm⁻¹ the fit can be off by tens of cm⁻¹, and can hide a weak instability. A mode can be low because its atoms are heavy, so these shares needn't show which atom is held most loosely.", "A separate calculation of its harmonic spectrum, by frozen waves, found no imaginary mode at its own wavevectors."]}, "run_times": {"this_property": ["Drawing of randomly displaced supercells: 1 s on 4 vCPUs (AMD EPYC).", "r²SCAN+rVV10 single point, 78 runs: from 7 s (24 atoms, 12 k-points) to 30 s (30 atoms, 36 k-points) on 16 vCPUs (AMD EPYC), summing to 14 min.", "r²SCAN+rVV10 single point, 18 runs: from 16 s (24 atoms, 2×2×2 k-mesh) to 20 s (18 atoms, 18 k-points) on 4 vCPUs (AMD EPYC), summing to 5.3 min.", "r²SCAN DFPT permittivity and Born charges with their ground state (6 atoms, 196 k-points, 1,014-point k-mesh for the density and further k-points of its own for the field's response): 56 s on 16 vCPUs (AMD EPYC).", "phono3py and FourPhonon, phonon Boltzmann transport with three-phonon scattering and randomly sampled four-phonon processes, after a fit of force constants to given forces (6 atoms, 2,023 three-phonon q-points): 2.6 min on 16 vCPUs (AMD EPYC).", "Together these used 4.9 vCPU-hours."]}}